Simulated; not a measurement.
{"formula": "NaInF3", "space_group": "C2/m", "property": "effective masses", "method": {"name": "r²SCAN without spin–orbit coupling or phonons, as the bare bands' conductivity masses, averaged over each edge's carriers at 300 K", "program": "The DFT code and BoltzTraP2 26.3.1", "known_error": "We have no test on bands as narrow as its holes', whose masses depend strongly on the functional, and whose real carriers often hop as small polarons, while in our tests the electrons' masses of 12 semiconductors were 8% off HSE06's."}, "notes": ["A carrier's mass is the harmonic mean over directions.", "The distance to the next band is the least at one k-point, among the states within 0.1 eV of the edge.", "Values are capped at 50 mₑ. A heavier mass is only rough, and the interpolation's noise can make it far too light.", "Coordinates of k are in the reciprocal axes of the conventional cell.", "The remaining notes are on the crystal's structure and ground state.", "The gap of a halide in r²SCAN is typically 25 to 35% too narrow, by our tests."], "caution": "The crystal's structure or ground state is in some doubt; see the notes after the results.", "structure": {"cell": {"a": 11.916, "b": 3.367, "c": 8.236, "beta": 108}, "sites": [["Na", "4i", 0.1802, 0, 0.1179], ["In", "4i", 0.4513, 0, 0.3259], ["F", "4i", 0.0466, 0, 0.2544], ["F", "4i", 0.1813, 0, 0.705], ["F", "4i", 0.3646, 0, 0.0655]], "relaxed_in": "r²SCAN", "starting_structure": "a calculated one from the Alexandria database"}, "values": {"electron_mass_mₑ": 0.62, "electron_masses_by_direction_mₑ": {"at 7° from the normal to the ab plane": 0.5, "along b": 0.58, "at 7° from a": 0.9}, "electron_density_of_states_mass_mₑ": 0.63, "effective_density_of_conduction_states_at_300_K_per_cm3": 1.2e+19, "conduction_bottom_at": "zone-boundary point k = (0, 0, 0.5)", "distance_to_the_next_conduction_band_eV": 2.08, "hole_mass_mₑ": 3.8, "hole_masses_by_direction_mₑ": {"along b": 1.3, "at 17° from a": "over 50", "at 17° from the normal to the ab plane": "over 50"}, "hole_density_of_states_mass_mₑ": 12, "effective_density_of_valence_states_at_300_K_per_cm3": 9.9e+20, "valence_top_at": "zone-boundary point k = (0.5, 0.5, −0.5)", "distance_to_the_next_valence_band_eV": 2.64}, "ground_state": {"method": "r²SCAN", "program": "dft", "energy_above_hull_meV_per_atom": 33, "magnetic_order": "none"}, "notes_on_the_results": {"notes": ["Holes, whose edge lies at the zone-boundary point k = (0.5, 0.5, −0.5): 1.27 mₑ along b, 480 at 17° from a and 1000 at 17° from the normal to the ab plane, with a harmonic mean of 3.80. Their density-of-states mass, with all bands and valleys, is 11.6 mₑ. At the edge's own wavevector, the next band lies 2.74 eV lower. Among the states within 0.1 eV of the edge, that vertical distance falls to about 2.64 eV.", "The remaining notes are on the crystal's structure and ground state.", "The crystal's relaxation began in space group P-1 with 10 atoms in the primitive cell, and ended within 0.03 Å of the higher symmetry of space group C2/m.", "Learned potentials relaxed some other structures of this formula and put them higher, and DFT didn't calculate them, so one may still be lower."]}, "run_times": {"this_property": ["r²SCAN single point with band energies, 5 runs (10 atoms, 80 k-points): from 6 s (bands at 197 k-points) to 11 s (bands at 320 k-points) on 16 vCPUs (AMD EPYC), summing to 41 s.", "r²SCAN single point with band energies (10 atoms, 80 k-points, bands at 1 k-point): 6 s on 4 vCPUs (AMD EPYC).", "BoltzTraP2, band interpolation and Boltzmann transport (10 atoms, 2 bands, 718 irreducible k-points): 13 s on 4 vCPUs (AMD EPYC).", "Together these used 12 vCPU-minutes."]}}